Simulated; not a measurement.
{"formula": "Lu3TaO7", "space_group": "C222_1", "property": "orbital make-up of the electronic states", "method": {"name": "r²SCAN, with Löwdin's projections of the states", "program": "our DFT code", "known_error": "In our tests on 61 crystals, our DFT code and VASP agreed within 0.05 eV on a centre and 1 point on a share nine times in ten, but another choice of orbitals often changes a share by 10 to 60% of itself, and typically moves a centre by 0.1 eV, or by 0.3 for an early metal's d and 0.7 for a metal's p."}, "notes": ["Our DFT code projects the states on free atoms' orbitals, made orthogonal by Löwdin's method, and our own script averages over energy, so counts and shares are approximate.", "A shell's centre is the mean energy of the middle 80% of its filled states, over all its element's atoms, and its marks are the means around their 10% and 90% points. Its count includes its share of the bonds, so a formally empty shell has one too.", "What a shell has below the lowest energy that is counted, as in the 2s bands of N, O and F, is left out, so its count can be short.", "Energies are from the valence-band top, and states are counted down to −12 eV. A shell may have gaps between its marks, so its centre is a mean and needn't be a level. Weight in a distant band can pull a mark far out, and the centre too.", "The shares of the highest filled and the lowest empty state are means over any states that are degenerate with them. Those within 0.3 eV can differ, since a flatter band nearby can outweigh that state.", "The rest of the states lies in shells that aren't named, such as most elements' outer s, or in no orbital, as between the atoms. Most metals' empty p shells aren't projected on, so their neighbours' counts and shares take in part of that weight.", "The d shell of Lu is wide enough to take in part of the neighbours' states, so its weight in the filled states can be too high.", "r²SCAN puts Lu's filled 4f levels too high, so their centre is too shallow, and their share of the highest filled states can be too high.", "These states are calculated without spin–orbit coupling, which would split Lu 4f and Ta 5d.", "The remaining notes are on the crystal's structure and ground state.", "In a wide-gap oxide of Ti, V, Nb, Ta, Mo or W, the gap in r²SCAN is typically 0 to 15% below the measured edge of absorption, by our tests.", "With spin–orbit coupling a gap in r²SCAN is usually too narrow, so it needn't be nearer the real one than the gap without."], "values": {"filled_shells": {"Lu 5d": {"electrons_per_atom": 1.2, "centre_eV": -2.91, "lower_mark_eV": -4.7, "upper_mark_eV": -1.1}, "Lu 4f": {"electrons_per_atom": 14.0, "centre_eV": -2.05, "lower_mark_eV": -2.6, "upper_mark_eV": -1.5}, "Ta 5d": {"electrons_per_atom": 2.3, "centre_eV": -4.48, "lower_mark_eV": -5.8, "upper_mark_eV": -2.2}, "O 2p": {"electrons_per_atom": 4.9, "centre_eV": -2.54, "lower_mark_eV": -4.8, "upper_mark_eV": -0.7}}, "shares_within_0.3_eV_of_the_valence_band_top_percent": {"O 2p": 79, "Lu 4f": 16, "Lu 5d": 2, "Ta 5d": 1, "the rest": 2}, "shares_within_0.3_eV_of_the_conduction_band_bottom_percent": {"Ta 5d": 71, "O 2p": 16, "Lu 5d": 5, "the rest": 7}, "shares_of_the_highest_filled_state_percent": {"O 2p": 84, "Lu 4f": 13, "Lu 5d": 1, "the rest": 2}, "shares_of_the_lowest_empty_state_percent": {"Ta 5d": 80, "O 2p": 12, "Lu 5d": 7, "the rest": 1}}, "structure": {"cell": {"a": 7.437, "b": 10.326, "c": 7.306}, "sites": [["Lu", "4a", 0.0393, 0, 0], ["Lu", "8c", 0.2321, 0.2675, 0.7595], ["Ta", "4a", 0.5028, 0, 0], ["O", "4b", 0, 0.1291, 0.25], ["O", "4b", 0, 0.5727, 0.25], ["O", "4b", 0, 0.8596, 0.25], ["O", "8c", 0.1794, 0.3698, 0.0477], ["O", "8c", 0.2075, 0.3763, 0.475]], "relaxed_in": "r²SCAN", "starting_structure": "a calculated one from the Materials Project"}, "ground_state": {"method": "r²SCAN", "program": "our DFT code", "energy_above_hull_meV_per_atom": 14, "magnetic_order": "none"}, "notes_on_the_results": {"notes": ["The remaining notes are on the crystal's structure and ground state.", "Another structure of this formula, one built by analogy with a form of Er₃TaO₇, in space group P-1, lies 6 meV per atom below the crystal."]}, "run_times": {"this_property": ["Our DFT code, r²SCAN single point with density of states (22 atoms, 4×4×4 k-mesh, 648-point k-mesh for the density of states): 68 s on 16 vCPUs (AMD EPYC)."]}}